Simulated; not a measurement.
{"formula": "RbLuBeSe3", "space_group": "Cmcm", "property": "spin–orbit splittings at the band edges", "method": {"name": "r²SCAN with spin–orbit coupling", "program": "dft", "known_error": "In our tests on 11 semiconductors with no atom heavier than tellurium, r²SCAN's split-off energies were typically 5% under the measured ones (in Carrier and Wei, arXiv:cond-mat/0403409), while its gaps are usually too narrow, and its spin splittings have had only one test against measurement (Sakano et al., arXiv:1205.3005)."}, "notes": ["The bands, and so the gap, were made self-consistent with spin–orbit coupling, with no atom moved.", "The crystal has an inversion, which with time reversal keeps every level twofold, so no band's spins are split.", "Coordinates of k are in the reciprocal axes of the conventional cell.", "The remaining notes are on the crystal's structure and ground state.", "The gap in r²SCAN+rVV10 is typically 20 to 30% too narrow, by our tests."], "values": {"r²SCAN_gap_without_the_coupling_eV": 2.51, "r²SCAN_gap_with_the_coupling_eV": 2.43, "valence_top_at": "Γ", "conduction_bottom_at": "zone-boundary point k = (0, 1, 0)", "valence_spin_splitting_meV": 0, "valence_spin_splitting_coefficient_α_eV_Å": 0, "conduction_spin_splitting_meV": 0, "conduction_spin_splitting_coefficient_α_eV_Å": 0}, "structure": {"cell": {"a": 3.946, "b": 15.013, "c": 10.56}, "sites": [["Rb", "4c", 0, 0.2608, 0.25], ["Lu", "4a", 0, 0, 0], ["Be", "4c", 0, 0.541, 0.25], ["Se", "4c", 0, 0.9474, 0.25], ["Se", "8f", 0, 0.3799, 0.5718]], "relaxed_in": "r²SCAN+rVV10", "starting_structure": "a calculated one from the Open Quantum Materials Database"}, "ground_state": {"method": "r²SCAN+rVV10", "program": "dft", "energy_above_hull_meV_per_atom": 19, "magnetic_order": "none"}, "notes_on_the_results": {"notes": ["Without the coupling, neither edge is a threefold level that lies clear of the other bands, so no split-off energy is given."]}, "run_times": {"this_property": ["r²SCAN single point, 2 runs (12 atoms): 15 s (48 k-points) and 21 s (144 k-points) on 4 vCPUs (Intel Xeon).", "r²SCAN single point with band energies (12 atoms, 48 k-points, bands at 66 k-points): 9 s on 16 vCPUs (Intel Xeon).", "r²SCAN single point with band energies (12 atoms, 48 k-points, bands at 17 k-points): 14 s on 4 vCPUs (Intel Xeon).", "r²SCAN+SOC single point with band energies (12 atoms, 48 k-points, with a search for the band edges over many further k-points): 10 s on 16 vCPUs (AMD EPYC).", "Together these used 8.4 vCPU-minutes."]}}